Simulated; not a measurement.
{"formula": "Ag2AlBS4", "space_group": "I-4", "property": "point defect", "of": {"defect": "Si on Al's site"}, "method": {"name": "HSE06 supercell at one k-point, with the atoms held where r²SCAN left them after a search in PBEsol, and corrected for its size", "program": "VASP 6.6.1, with our DFT code for the band gap and the permittivities, and pydefect 0.10.1 for the correction"}, "notes": ["Charges from +1 to −3 were calculated, in a supercell of 48 atoms whose images lie 10.0 Å apart. There, at one mean-value k-point, away from Γ, VASP relaxed 17 defect structures with PBEsol, and then, with r²SCAN, the best at each charge that the defect held. A relaxation stops, often at its first step in the second functional, once it is predicted to gain under 4 meV more in the first or 8 meV in the second, and that gain is counted. One that runs out of steps may have up to 50 meV left. The size correction (after Kumagai and Oba) uses a static permittivity of 8.0 to 8.7 by axis.", "VASP then ran HSE06 on six of the defect's structures and on the perfect cell, with the atoms held. Those are the states that were stable in r²SCAN or might become so, and the hybrid hasn't tested any other charge. The valence-band top is the perfect cell's highest level, moved by r²SCAN's step from its k-point to the true top, and the gap of 3.2 eV is HSE06's by our DFT code.", "Only the nearest neighbours are listed, so longer bonds may be left out.", "The remaining notes are on the crystal's structure and ground state.", "r²SCAN puts Cu's and Ag's filled d levels too high, so such a compound's gap is typically 0.6 to 1.1 eV too narrow, and can close."], "caution": "Some of these results are doubtful; see the notes after them.", "structure": {"cell": {"a": 5.59, "c": 9.546}, "sites": [["Ag", "2a", 0, 0, 0], ["Ag", "2c", 0, 0.5, 0.25], ["Al", "2b", 0, 0, 0.5], ["B", "2d", 0, 0.5, 0.75], ["S", "8g", 0.1821, 0.2784, 0.6353]], "relaxed_in": "r²SCAN", "starting_structure": "a calculated one from the Alexandria database"}, "values": {"host_band_gap_eV": 3.23, "stable_charges": [1, -1], "transition_levels": [{"charges": "+1/-1", "above_valence_band_eV": 2.34, "below_conduction_band_eV": 0.88}]}, "ground_state": {"method": "r²SCAN", "program": "our DFT code", "energy_above_hull_meV_per_atom": 28, "magnetic_order": "none"}, "notes_on_the_results": {"notes": ["As the Fermi level rises through the gap, the defect's charge goes from +1 to −1. (+1/−1) lies 2.34 eV above the valence-band top and 0.88 eV below the conduction-band bottom. It takes more than one electron at once (negative U), and there the charge 0 lies 0.32 eV higher.", "Counting from the valence-band top, the study from r²SCAN's energies, in the same gap, has (+1/−1) at 2.31 eV; (−1/−2) at 3.19 eV. Not all of that study's levels are settled.", "At a charge of +1, it has 4 S at 2.17 Å, where Al had 4 S at 2.26 Å. At a charge of −1, it has 3 S at 2.23 to 2.28 Å and 1 Ag at 2.52 Å, where Al had 4 S at 2.26 Å (of which 1 S is now 3.60 Å away), and lies 1.5 Å off the site.", "HSE06 often makes so wide a gap too narrow, by a few tenths of an eV or, in the widest, by over 2 eV, so levels may lie further from one edge or both than is given, and one just inside the true gap may be missed."], "on_the_method": {"known_error": "Twenty donors' levels were 0.13 eV from measured ones on average, but the eight deeper than 0.1 eV were 0.3 off and the worst 1.2."}}, "run_times": {"this_property": ["Our DFT code, r²SCAN single point (8 atoms, 4×4×4 k-mesh): 12 s on 4 vCPUs (AMD EPYC 7R43).", "Our DFT code, HSE06 single point with band energies (8 atoms, 4×4×4 k-mesh, bands at 1 k-point): 19 s on 16 vCPUs (Intel Xeon).", "Our DFT code, r²SCAN single point with band energies (8 atoms, 128 k-points, bands at 4 k-points): 8 s on 4 vCPUs (Intel Xeon Platinum 8488C).", "Our DFT code, r²SCAN DFPT Γ-point phonons, permittivity and Born charges with their ground state (8 atoms, 5×5×5 k-mesh, further k-points of its own for the field's response): 19 s on 16 vCPUs (AMD EPYC).", "pydefect, finite-size charge corrections, 29 runs: 2 to 4 s each on 4 vCPUs, summing to 68 s.", "Its runs, timed or not, include those on the perfect crystal, and the semilocal search for the defect's structures."]}}